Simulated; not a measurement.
{"formula": "La4N2Te2Se", "space_group": "C2/m", "property": "Bader charges", "method": {"name": "r²SCAN+rVV10, with Bader's analysis of the density", "program": "our DFT code", "known_error": "In our tests on over 100 crystals, our DFT code's and VASP's mean charges of an element differed by 0.01 e in the median, and by about 0.3 e at most, in perchlorates, where our DFT code's match a calculation with all the electrons."}, "notes": ["Sites are numbered by element in the order of the structure's list, and are given only where an element's atoms differ by 0.05 e or more.", "A Bader charge is not an oxidation state: in a salt it's usually smaller, and in an alloy it also counts how the atoms share the space.", "Our own script averages the atoms' charges, and gives any maximum of the density on a bond between two like atoms of a non-metal or metalloid to those atoms.", "The values leave out spin–orbit coupling.", "The remaining notes are on the crystal's structure and ground state.", "Without spin–orbit coupling, a narrow gap in r²SCAN+rVV10 of a compound of Sb, Te, Hg or Tl can be too wide as well as too narrow."], "values": {"mean_charges_e": {"La": 1.8, "N": -1.67, "Te": -1.28, "Se": -1.29}, "charges_of_unlike_sites_e": {"La1": 1.86, "La2": 1.74}, "mean_basin_volumes_Å3": {"La": 22.4, "N": 16.9, "Te": 45.1, "Se": 31.9}}, "structure": {"cell": {"a": 16.084, "b": 4.196, "c": 7.754, "beta": 110.34}, "sites": [["La", "4i", 0.2117, 0, 0.155], ["La", "4i", 0.4591, 0, 0.2396], ["N", "4i", 0.3265, 0, 0.0234], ["Te", "4i", 0.1318, 0, 0.5354], ["Se", "2a", 0, 0, 0]], "relaxed_in": "r²SCAN+rVV10", "starting_structure": "a calculated one from the Alexandria database"}, "ground_state": {"method": "r²SCAN+rVV10", "program": "our DFT code", "energy_above_hull_meV_per_atom": 5, "magnetic_order": "none"}, "run_times": {"this_property": ["Our DFT code, r²SCAN+rVV10 single point with Bader charges (9 atoms, 160 k-points): 34 s on 4 vCPUs (AMD EPYC)."]}}